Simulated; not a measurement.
{"formula": "CoRh3Pt2", "space_group": "C2/m", "property": "relaxed structure and formation energy", "method": {"name": "r²SCAN", "program": "dft", "known_error": "On magnetic metals in our tests, it missed measured formation enthalpies by 0.08 eV per atom and volumes by 2% on average. Its competing phases and elements may have used any of our builds. Put on one zero, their energies agreed within 0.13 meV per atom in nine of ten, but about one magnetic run in fifty ended in another state."}, "notes": ["A learned potential took the relaxation's first steps, and DFT finished it. No distortion of lower symmetry was looked for, except any that an order of spins or orbitals brings, so the crystal may be unstable against one.", "The values with spin–orbit coupling rest on a further run, with no atom moved and the spins started along c. All the others leave it out.", "The hull is built from a list of measured and predicted phases of these elements, in the same method. Most of those were relaxed by a learned potential and then loosely by DFT, which in a few left the potential's cell as it was.", "In our tests the cohesive energies of 22 transition metals missed by 0.4 eV per atom on average, and a compound carries its elements' errors in proportion.", "The states at the Fermi level are averaged over about 0.1 eV.", "A label such as Rh1 counts that element's sites, in the structure's order.", "The formation energy is relative to ferromagnetic fcc Co (lower in r²SCAN than its usual form), fcc Rh and fcc Pt.", "Our list of phases has no other structure of this formula, so none was compared.", "r²SCAN puts the magnetic metals Cr, Fe and Co too low in energy beside many of their compounds, so one that has been made can seem unstable, most of all where that element is among its competing phases. In our tests, the formation energies of CoSb, Co₂P, Zr₂Co, HfCo₂, FeGe, FeSi and Cr₃Si lay about 0.1 to 0.2 eV per atom above measured ones, but those of Pt's alloys with Cr or Fe (CrPt₃, FePt, FePt₃ and Fe₃Pt) lay about as far below.", "r²SCAN can give a metal moments that are too large, or that the real one lacks, and can choose the wrong order."], "caution": "Some of these results are doubtful; see the notes after them.", "values": {"formation_energy_eV_per_atom": -0.017, "energy_above_hull_meV_per_atom": 59, "cohesive_energy_eV_per_atom": 5.42, "band_gap_eV": 0.0, "states_at_fermi_level_per_eV_per_atom": 1.17, "unenhanced_sommerfeld_coefficient_mJ_per_K2_per_mol_of_atoms": 2.76, "density_g_per_cm3": 14.99, "volume_Å3_per_atom": 14.0, "magnetic_order": "antiferromagnetic", "kind_of_order_is_decided_in_this_method": false, "net_moment_μB_per_formula_unit": 0.0, "formation_energy_with_spin_orbit_eV_per_atom": -0.015, "band_gap_with_spin_orbit_eV": 0.0, "states_at_fermi_level_with_spin_orbit_per_eV_per_atom": 1.18, "dimensions_of_bonding": 3, "is_polar": false, "nearest_neighbours_Å": {"Co–Pt": 2.65, "Rh–Pt": 2.65, "Co–Rh": 2.66}, "neighbours": {"Co": "4 Pt at 2.65 Å, 6 Rh (2 at 2.66 and 4 at 2.70 Å) and 2 Co at 2.70 Å [cuboctahedron]", "Rh1": "2 Pt at 2.65 Å, 6 Rh (4 at 2.67 and 2 at 2.70 Å) and 4 Co at 2.70 Å [cuboctahedron]", "Rh2": "1 Co at 2.66 Å, 6 Rh (2 at 2.67, 2 at 2.70 and 2 at 2.79 Å) and 5 Pt (2 at 2.70, 2 at 2.71 and 1 at 2.82 Å) [anticuboctahedron]", "Pt": "2 Co at 2.65 Å, 6 Rh at 2.65 to 2.82 Å and 4 Pt (2 at 2.70 and 2 at 2.83 Å) [anticuboctahedron]"}, "lowest_mixture_of_other_formulas": [{"formula": "CoPt2", "space_group": "I4/mmm", "share_of_atoms": 0.5, "formation_energy_eV_per_atom": -0.152, "structure_is_from": "Alexandria"}, {"formula": "Rh", "share_of_atoms": 0.5}], "energy_above_that_mixture_meV_per_atom": 59}, "structure": {"cell": {"a": 13.378, "b": 2.697, "c": 4.688, "beta": 96.85}, "sites": [["Co", "2a", 0, 0, 0], ["Rh", "2d", 0, 0.5, 0.5], ["Rh", "4i", 0.1627, 0, 0.3875], ["Pt", "4i", 0.3392, 0, 0.1125]], "relaxed_in": "r²SCAN", "before_relaxation": {"source": "a calculated one from the Alexandria database", "space_group": "C2/m", "cell": {"a": 13.414, "b": 2.725, "c": 4.731, "beta": 96.47}, "sites": [["Co", "2a", 0, 0, 0], ["Rh", "2d", 0, 0.5, 0.5], ["Rh", "4i", 0.1634, 0, 0.3875], ["Pt", "4i", 0.3396, 0, 0.1112]]}}, "notes_on_the_results": {"notes": ["The magnetic order is undecided, since the lowest states are too close to rank with confidence."]}, "run_times": {"relaxation_and_ground_state": ["The learned potential PET-OMat, first guess at the structure, which DFT may not use (6 atoms): 9 s on 4 vCPUs (AMD EPYC).", "r²SCAN single point, 6 runs (6 atoms): from 9 s (392 k-points, light settings) to 29 s (540 k-points, spin-polarised, light settings) on 4 vCPUs, summing to 1.9 min.", "r²SCAN single point, 14 runs (spin-polarised): from 9 s (6 atoms, 640 k-points, light settings) to 2.3 min (24 atoms, 160 k-points, light settings) on 16 vCPUs, summing to 8.5 min.", "r²SCAN relaxation, 4 runs (spin-polarised): from 17 s (12 atoms, 224 k-points, 5 steps) to 41 s (12 atoms, 245 k-points, 6 steps) on 16 vCPUs (AMD EPYC), summing to 1.8 min.", "r²SCAN single point with band energies (24 atoms, 280 k-points, bands at 197 k-points, spin-polarised): 8.4 min on 16 vCPUs (Intel Xeon).", "r²SCAN single point with density of states (24 atoms, 54 k-points, 432-point k-mesh for the density of states, spin-polarised): 54 s on 16 vCPUs (AMD EPYC).", "r²SCAN+SOC single point with density of states (24 atoms, 54 k-points, 432-point k-mesh for the density of states): 4.4 min on 16 vCPUs (Intel Xeon).", "Together these used 6.5 vCPU-hours."]}}